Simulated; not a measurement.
{"formula": "SrO2", "space_group": "I4/mmm", "property": "band gap under pressure", "method": {"name": "r²SCAN, from cells of slightly less and more volume with the shape and atoms relaxed, at 0 K", "program": "dft", "known_error": "In our tests of r²SCAN on nine mostly stiff crystals without moments, the gap's dE/d ln V was on average 1.0 eV from the measured one and its dE/dP 7 meV per GPa, though a soft crystal's error per GPa can be many times that."}, "notes": ["The remaining notes are on the crystal's structure and ground state.", "A real form can lie above another if it is made at high pressure or temperature. DFT can also misrank two forms, as r²SCAN puts rutile above anatase, and hcp Co above bcc.", "The gap in r²SCAN is typically 20 to 30% too narrow, by our tests."], "structure": {"cell": {"a": 3.538, "c": 6.674}, "sites": [["Sr", "2a", 0, 0, 0], ["O", "4e", 0, 0, 0.3885]], "relaxed_in": "r²SCAN", "starting_structure": "a measured one from the Crystallography Open Database"}, "values": {"gap_slope_with_pressure_meV_per_GPa": -12.7, "gap_slope_with_log_volume_eV": 1.08, "least_direct_gap_slope_with_log_volume_eV": 1.08, "hydrostatic_bulk_modulus_GPa": 85.1}, "ground_state": {"method": "r²SCAN", "program": "dft", "energy_above_hull_meV_per_atom": 9, "band_gap_eV": 3.48, "magnetic_order": "none"}, "notes_on_the_results": {"notes": ["With 2% less and more volume (steps of 0.02 in ln V), and the shape and atoms relaxed, the pressure changes by +1.79 and −1.61 GPa, which is a bulk modulus of 85.1 GPa. Each 1% of volume changes a by 0.26% and c by 0.48%.", "The r²SCAN gap changes by −23 meV when squeezed and by +20 meV when stretched, so dE/d ln V is 1.08 eV and dE/dP is −12.7 meV per GPa.", "The gap stays direct, so the least direct gap has nearly the same slope.", "The remaining notes are on the crystal's structure and ground state.", "The crystal lies 9 meV per atom above another structure of this formula, one from OQMD in space group C2/c."]}, "run_times": {"this_property": ["r²SCAN relaxation in a fixed cell, 5 runs (3 atoms, 864 k-points): from 5 s (1 step) to 10 s (4 steps) on 4 vCPUs (Intel Xeon), summing to 39 s.", "r²SCAN single point with band energies, 3 runs (3 atoms, 200 k-points, bands at 61 k-points): 2 s each on 4 vCPUs (Intel Xeon), summing to 6 s.", "Together these used 3.0 vCPU-minutes."]}}